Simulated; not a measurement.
{"formula": "CuBe2Cl6", "space_group": "C2/c", "property": "refractive index and optical absorption", "method": {"name": "r²SCAN+rVV10 by independent particles, moved to HSE06's gap, without excitons, local fields, phonons or spin–orbit coupling", "program": "dft", "known_error": "We have no test on magnets, and in our tests on 54 other crystals with direct gaps over 1.2 eV, it missed the refractive index measured below the gap by 3% on average."}, "notes": ["The onsets share the error of HSE06's gap. In our tests on 44 magnetic insulators of 3d metals, HSE06 missed the measured gap, mostly an edge of absorption, by 0.7 eV on average, and was usually too wide.", "The remaining notes are on the crystal's structure and ground state.", "Without a U, the gap in r²SCAN+rVV10 of a compound with moments on an open d shell can be several times too narrow.", "r²SCAN+rVV10 can choose the wrong magnetic order, or give one to a crystal that really has none."], "caution": "Some of these results are doubtful; see the notes after them.", "structure": {"cell": {"a": 11.761, "b": 10.422, "c": 6.653, "beta": 106.17}, "sites": [["Cu", "4e", 0, 0.0464, 0.25], ["Be", "8f", 0.2493, 0.0217, 0.2537], ["Cl", "8f", 0.1194, 0.1119, 0.6885], ["Cl", "8f", 0.1474, 0.1825, 0.2181], ["Cl", "8f", 0.1467, 0.4942, 0.9448]], "relaxed_in": "r²SCAN+rVV10", "starting_structure": "a calculated one from the Alexandria database"}, "values": {"refractive_index_at_long_wavelengths": 1.78, "electronic_permittivity": 3.18, "refractive_index_at_589_nm": 1.86, "refractive_index_at_589_nm_by_polarisation": {"nearly perpendicular to the ab plane": 1.7, "along b": 1.87, "at 6° from a": 1.98}, "birefringence_at_long_wavelengths": 0.196, "birefringence_at_589_nm": 0.281, "abbe_number": 8.8, "onset_of_direct_absorption_at_1_per_μm_eV": 2.94, "onset_above_band_gap_eV": 0.08, "onset_of_direct_absorption_at_10_per_μm_eV": 2.97, "direct_absorption_at_589_nm_per_μm": 0, "efficiency_of_an_ideal_solar_cell_0.5_μm_thick_by_direct_absorption_percent": 5.0}, "ground_state": {"method": "r²SCAN+rVV10", "program": "dft", "energy_above_hull_meV_per_atom": 48, "magnetic_order": "antiferromagnetic"}, "notes_on_the_results": {"notes": ["Every transition is moved up by 1.68 eV, which makes the least direct gap 2.93 eV, as in HSE06. The band gap in HSE06 is 2.86 eV, and without phonons nothing is absorbed between the two.", "The transition across r²SCAN+rVV10's least direct gap is forbidden or nearly so: its Kane energy 2|p|²/m is under 0.01 eV. No transition at that point up to 3.0 eV higher has a mean Kane energy of 1 eV. But absorption is strong just above that gap, so the transition across the least direct gap doesn't describe the edge.", "The polarisations' onsets lie close together: their spread, from where one reaches 1 per μm to where all do, is 0.07 eV.", "Up to 10 eV, the mean ε₂, smoothed by 0.1 eV, has peaks of 2.4 at 3.0 eV, 1.3 at 4.5 eV and 0.59 at 6.2 eV.", "Sunlight (AM1.5G) offers 2.7 mA/cm² above the band gap of 2.86 eV, of which a film 500 nm thick on a mirror, with no reflection at its front, absorbs 2.1 by direct transitions. With only the radiative loss of a perfect absorber with that gap, a film's efficiency would be 5.0%. That is as uncertain as the absorption near the edge.", "The shift exceeds the gap that it corrects, so the strength of the absorption near the edge is uncertain. Where that absorption is strong, the index is uncertain too, even at long wavelengths. In a magnet one shift for all transitions is crude, and those within an ion's own shell, which colour many such crystals, are missing. Local fields would lower the index and the absorption most for light polarised perpendicular to its chains."]}, "run_times": {"this_property": ["HSE06 single point with band energies (36 atoms, 12 k-points, bands at 8 k-points, spin-polarised): 1.9 min on 32 vCPUs (Intel Xeon).", "r²SCAN+rVV10 single point with independent-particle optics (36 atoms, 48 k-points, 277 bands, k·p interpolation between the k-points, spin-polarised): 4.7 min on 16 vCPUs (Intel Xeon).", "r²SCAN+rVV10 single point with independent-particle optics (36 atoms, 48 k-points, 1 k-point for the optics, 51 empty bands, spin-polarised): 1.7 min on 16 vCPUs (Intel Xeon).", "Together these used 2.7 vCPU-hours."]}}